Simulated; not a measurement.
{"formula": "C7H8CuIN2O", "space_group": "P-1", "property": "effective masses", "method": {"name": "r²SCAN+rVV10 without spin–orbit coupling or phonons, as the bare bands' conductivity masses, averaged over each edge's carriers at 300 K", "program": "The DFT code and BoltzTraP2 26.3.1"}, "notes": ["A carrier's mass is the harmonic mean over directions.", "The distance to the next band is the least at one k-point, among the states within 0.1 eV of the edge.", "A density-of-states mass gives the effective density of states at 300 K, and can lie under the conductivity mass where a band isn't parabolic.", "Spin–orbit coupling on its heavy atoms can change the masses markedly.", "Coordinates of k are in the reciprocal axes of the conventional cell.", "The remaining notes are on the crystal's structure and ground state.", "r²SCAN binds monovalent Cu in halides too weakly against divalent Cu and the metal, by 0.3 to 0.5 eV for each Cu atom in our tests against measurement. So it makes the real CuCl, CuBr and CuI unstable, and halides with less Cu too stable.", "r²SCAN+rVV10 puts Cu's and Ag's filled d levels too high, so such a compound's gap is typically 0.6 to 1.1 eV too narrow, and can close."], "caution": "Some of these results are doubtful; see the notes after them.", "structure": {"cell": {"a": 7.392, "b": 7.89, "c": 8.77, "alpha": 111.71, "beta": 99.87, "gamma": 107.61}, "sites": [["N", "2i", 0.1653, 0.133, 0.4091], ["N", "2i", 0.2528, 0.6338, 0.706], ["H", "2i", 0.0388, 0.7447, 0.1802], ["H", "2i", 0.104, 0.6895, 0.52], ["H", "2i", 0.205, 0.2725, 0.9099], ["H", "2i", 0.1276, 0.2538, 0.6997], ["H", "2i", 0.1907, 0.0747, 0.0474], ["H", "2i", 0.3607, 0.881, 0.1373], ["H", "2i", 0.3907, 0.1286, 0.5404], ["H", "2i", 0.396, 0.6018, 0.9113], ["Cu", "2i", 0.3073, 0.4264, 0.5296], ["C", "2i", 0.0034, 0.9829, 0.7138], ["C", "2i", 0.0784, 0.2034, 0.7922], ["C", "2i", 0.1209, 0.8868, 0.7748], ["C", "2i", 0.1529, 0.7315, 0.6574], ["C", "2i", 0.2031, 0.9479, 0.9514], ["C", "2i", 0.2991, 0.842, 0.0017], ["C", "2i", 0.3191, 0.6858, 0.8763], ["O", "2i", 0.2599, 0.0246, 0.4586], ["I", "2i", 0.3392, 0.5466, 0.2857]], "relaxed_in": "r²SCAN+rVV10", "starting_structure": "a measured one from the Crystallography Open Database"}, "values": {"electron_mass_mₑ": 3.3, "electron_masses_by_direction_mₑ": {"at 2° from [101]": 1.3, "at 10° from [10−1]": 11, "at 5° from the normal to the ac plane": 17}, "electron_density_of_states_mass_mₑ": 5.8, "effective_density_of_conduction_states_at_300_K_per_cm3": 3.5e+20, "conduction_bottom_at": "zone-boundary point k = (0, 0.5, −0.5)", "distance_to_the_next_conduction_band_eV": 0.34, "hole_mass_mₑ": 21, "hole_masses_by_direction_mₑ": {"at 11° from [1−11]": 14, "at 13° from [10−1]": 20, "at 14° from the normal to the ac plane": 45}, "hole_density_of_states_mass_mₑ": 13, "effective_density_of_valence_states_at_300_K_per_cm3": 1.2e+21, "valence_top_at": "zone-boundary point k = (0.5, −0.5, 0)", "distance_to_the_next_valence_band_eV": 0.0}, "ground_state": {"method": "r²SCAN+rVV10", "program": "dft", "energy_above_hull_meV_per_atom": 277, "magnetic_order": "none"}, "notes_on_the_results": {"on_the_method": {"known_error": "We have no test on bands as narrow as its electrons' and holes', whose masses depend strongly on the functional, and whose real carriers often hop as small polarons."}}, "run_times": {"this_property": ["r²SCAN+rVV10 single point with band energies, 5 runs (40 atoms, 3×3×3 k-mesh): from 20 s (bands at 62 k-points) to 35 s (bands at 304 k-points) on 16 vCPUs (AMD EPYC), summing to 2.5 min.", "BoltzTraP2, band interpolation and Boltzmann transport (40 atoms, 7 bands, 589 irreducible k-points): 5 s on 4 vCPUs (AMD EPYC).", "Together these used 40 vCPU-minutes."]}}